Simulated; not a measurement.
{"formula": "Zr6CN", "space_group": "P-31c", "property": "relaxed structure and formation energy", "method": {"name": "r²SCAN", "program": "dft", "known_error": "On alloys and other crystals with few anions or none in our tests, it missed measured formation enthalpies by 0.05 eV per atom and volumes by 1.5% on average. Its competing phases and elements may have used one too. Put on one zero, their energies agreed within 0.13 meV per atom in nine of ten, but about one magnetic run in fifty ended in another state."}, "notes": ["A learned potential took the relaxation's first steps, and DFT finished it. No distortion of lower symmetry was looked for, except any that an order of spins or orbitals brings, so the crystal may be unstable against one.", "The hull is built from a list of measured and predicted phases of these elements, in the same method. Most of those were relaxed by a learned potential and then loosely by DFT, which in a few left the potential's cell as it was.", "In our tests the cohesive energies of 22 transition metals missed by 0.4 eV per atom on average, and a compound carries its elements' errors in proportion.", "The states at the Fermi level are averaged over about 0.1 eV.", "The formation energy is relative to ω-Zr (lower in r²SCAN than its usual form), graphite and N₂ molecules.", "Our list of phases has no other structure of this formula, so none was compared."], "structure": {"cell": {"a": 5.715, "c": 10.59}, "sites": [["Zr", "12i", 0.0152, 0.3325, 0.1236], ["C", "2c", "1/3", "2/3", 0.25], ["N", "2b", 0, 0, 0]], "relaxed_in": "r²SCAN", "before_relaxation": {"source": "a calculated one from the Alexandria database", "space_group": "P-31c", "cell": {"a": 5.72, "c": 10.634}, "sites": [["Zr", "12i", 0.0143, 0.3331, 0.1236], ["C", "2c", "1/3", "2/3", 0.25], ["N", "2b", 0, 0, 0]]}}, "values": {"formation_energy_eV_per_atom": -0.738, "energy_above_hull_meV_per_atom": 67, "cohesive_energy_eV_per_atom": 6.56, "band_gap_eV": 0.0, "states_at_fermi_level_per_eV_per_atom": 0.8, "unenhanced_sommerfeld_coefficient_mJ_per_K2_per_mol_of_atoms": 1.89, "density_g_per_cm3": 6.36, "volume_Å3_per_atom": 18.72, "magnetic_order": "none", "dimensions_of_bonding": 3, "is_polar": false, "nearest_neighbours_Å": {"Zr–N": 2.27, "Zr–C": 2.3}, "neighbours": {"Zr": "1 N at 2.27 Å, 1 C at 2.30 Å (N–Zr–C 136°) and 12 Zr at 3.19 to 3.45 Å", "C": "6 Zr at 2.30 Å [CZr₆ octahedron]", "N": "6 Zr at 2.27 Å [NZr₆ octahedron]"}, "lowest_mixture_of_other_formulas": [{"formula": "Zr4N", "space_group": "Cmce", "share_of_atoms": 0.417, "formation_energy_eV_per_atom": -0.83, "structure_is_from": "Alexandria"}, {"formula": "Zr6C3N", "space_group": "C2/m", "share_of_atoms": 0.417, "formation_energy_eV_per_atom": -1.103, "structure_is_from": "our own calculations"}, {"formula": "Zr", "share_of_atoms": 0.167}], "energy_above_that_mixture_meV_per_atom": 67}, "notes_on_the_results": {"notes": ["No lower state came from starting with parallel or opposed spins."]}, "run_times": {"relaxation_and_ground_state": ["The learned potential PET-MAD, first guess at the structure, which DFT may not use (16 atoms): 9 s on 4 vCPUs (Intel Xeon).", "r²SCAN single point, 15 runs (16 atoms): from 13 s (144 k-points, light settings) to 86 s (144 k-points, spin-polarised, light settings) on 4 vCPUs, summing to 8.9 min.", "r²SCAN single point (16 atoms, 144 k-points, spin-polarised, light settings): 33 s on 16 vCPUs (Intel Xeon).", "r²SCAN relaxation (16 atoms, 196 k-points, 5 steps): 25 s on 4 vCPUs (AMD EPYC 9R14).", "r²SCAN single point with band energies (16 atoms, 196 k-points, bands at 123 k-points): 43 s on 4 vCPUs (Intel Xeon 6975P-C).", "Together these used 49 vCPU-minutes."]}}